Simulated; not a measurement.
{"formula": "Cs3Hg2NiF9", "space_group": "P-3m1", "property": "electric field gradients and quadrupole couplings", "method": {"name": "r²SCAN+U (U = 2.4 eV on Ni)", "program": "our DFT code", "known_error": "These runs use our DFT code's usual PAW data, as the ground state did."}, "notes": ["The gradients are for atoms at rest. Vzz is the tensor's principal value of largest size. A coupling is the size of eQVzz/h, for the isotope's tabulated quadrupole moment Q (Stone, IAEA, INDC(NDS)-0833, 2021). A site's number counts its element's sites in the structure's order.", "Spin–orbit coupling is left out, which can move the gradients at and beside Hg. In our tests it moved some heavy elements' by next to nothing, and Bi's in Bi₂Se₃ by over half.", "We haven't compared a gradient at Hg with measurement, so the known error doesn't cover it.", "The gradients are those of the magnetic state, whose order, uneven filling of the orbitals or slight distortion can give a site a gradient or an asymmetry that the structure's symmetry forbids. Where it makes a site's atoms differ, the largest is given. An NQR line leaves out the hyperfine field of that order, which would split it.", "The remaining notes are on the crystal's structure and ground state.", "In our tests on five chlorides and bromides, the gap in r²SCAN with a U was up to 1.5 eV too narrow. We have tested no fluoride, whose gap may be several eV too narrow.", "r²SCAN+U can choose the wrong magnetic order, or give one to a crystal that really has none."], "values": {"sites": {"Cs1": {"Vzz_1e21_V_per_m2": -1.81, "asymmetry": 0.0, "isotope": "133Cs", "quadrupole_coupling_size_MHz": 0.15, "highest_NQR_line_MHz": 0.032}, "Cs2": {"Vzz_1e21_V_per_m2": 1.2, "asymmetry": 0.0, "isotope": "133Cs", "quadrupole_coupling_size_MHz": 0.099, "highest_NQR_line_MHz": 0.021}, "Hg": {"Vzz_1e21_V_per_m2": -0.9, "asymmetry": 0.06, "Vzz_axis": "along c", "isotope": "201Hg", "quadrupole_coupling_size_MHz": 8.44, "highest_NQR_line_MHz": 4.22}, "Ni": {"Vzz_1e21_V_per_m2": 0.028, "asymmetry": 0.2, "isotope": "61Ni", "quadrupole_coupling_size_MHz": 0.109, "highest_NQR_line_MHz": 0.055}, "F1": {"Vzz_1e21_V_per_m2": 12.4, "asymmetry": 0.01}, "F2": {"Vzz_1e21_V_per_m2": 11.8, "asymmetry": 0.0}}}, "structure": {"cell": {"a": 6.265, "c": 7.7}, "sites": [["Cs", "1a", 0, 0, 0], ["Cs", "2d", "1/3", "2/3", 0.3317], ["Hg", "2d", "1/3", "2/3", 0.8154], ["Ni", "1b", 0, 0, 0.5], ["F", "3e", 0.5, 0, 0], ["F", "6i", 0.1539, 0.8461, 0.6512]], "relaxed_in": "r²SCAN+U (U = 2.4 eV on Ni)", "starting_structure": "a calculated one from the Alexandria database"}, "ground_state": {"method": "r²SCAN+U", "program": "our DFT code", "energy_above_hull_meV_per_atom": 5, "magnetic_order": "antiferromagnetic"}, "notes_on_the_results": {"notes": ["The gradient at Ni is less sure than the known error says. In our repeats of gradients over 0.3 × 10²¹ V/m² that passed our other checks, our DFT code's and VASP's sizes differed by over a quarter at 17 of 48 sites of Ni, against 4% of the sites of most other elements."]}, "run_times": {"this_property": ["Our DFT code, r²SCAN+U single point with electric field gradients (30 atoms, 72 k-points, spin-polarised): 21 s on 16 vCPUs (Intel Xeon)."]}}